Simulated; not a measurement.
{"formula": "TlCo2Se2", "space_group": "I4/mmm", "property": "band gap", "method": {"name": "HSE06, without phonons or spin–orbit coupling", "program": "dft", "known_error": "In our tests on 44 magnetic insulators of 3d metals, HSE06 missed the measured gap, mostly an edge of absorption, by 0.7 eV on average, and was usually too wide."}, "notes": ["Whether the gap is direct is judged in the zone of the magnetic cell, which is 4 times as large as the crystal's primitive cell and folds its bands.", "Spin–orbit coupling, which is left out, may narrow or close this gap.", "In our tests on 202 insulators with thallium, it took 0.15 eV off the gap in the median, and up to 1.0.", "HSE06 can open a false gap in a magnetic chalcogenide, pnictide or intermetallic compound of V, Cr, Fe, Co or Ni that is really a metal, or make a real gap far too wide: in one of our tests three times the measured one.", "HSE06 with spin–orbit coupling isn't set up here for magnets.", "The remaining notes are on the crystal's structure and ground state.", "r²SCAN's large moments can open a gap in a chalcogenide or pnictide of Fe, Co or Ni that is really a metal, as FeSe is, though a real gap may also be over twice as wide.", "r²SCAN can choose the wrong magnetic order, or give one to a crystal that really has none.", "r²SCAN puts the magnetic metals Cr, Fe and Co too low in energy beside many of their compounds, so this crystal's energy above the hull may be too high."], "caution": "Some of these results are doubtful; see the notes after them.", "values": {"band_gap_eV": 0.86, "gap_type": "indirect", "least_direct_gap_eV": 0.95, "band_gap_with_spin_orbit_eV": null}, "structure": {"cell": {"a": 3.776, "c": 14.705}, "sites": [["Tl", "2a", 0, 0, 0], ["Co", "4d", 0, 0.5, 0.25], ["Se", "4e", 0, 0, 0.3539]], "relaxed_in": "r²SCAN", "starting_structure": "a measured one from the Crystallography Open Database"}, "ground_state": {"method": "r²SCAN", "program": "dft", "energy_above_hull_meV_per_atom": 46, "band_gap_eV": 0.11, "band_gap_with_spin_orbit_eV": 0.0, "magnetic_order": "antiferromagnetic"}, "notes_on_the_results": {"notes": ["HSE06's state is the lower of two that were found with the d or f orbitals filled differently, by 5 meV per atom.", "The remaining notes are on the crystal's structure and ground state.", "Its volume ends 6% larger and its cell's c ends 9% longer than in the measured structure from which it began, which is beyond the usual error.", "In its magnetic order, a distortion shifts atoms by up to 0.08 Å, which is averaged out in the structure that is given."]}, "run_times": {"this_property": ["HSE06 single point with band energies (20 atoms, 24 k-points, bands at 7 k-points, spin-polarised): 83 s on 32 vCPUs (AMD EPYC).", "PBEsol+U single point, 2 runs (20 atoms, 6 k-points, spin-polarised): 16 s each on 4 vCPUs (AMD EPYC).", "PBEsol+U search for the lowest filling of the orbitals (20 atoms, 6 k-points, spin-polarised, light settings): 5.6 min on 4 vCPUs (AMD EPYC).", "HSE06 single point with band energies, 2 runs (20 atoms, 24 k-points, bands at 7 k-points, spin-polarised): 14 min each on 32 vCPUs (AMD EPYC).", "Together these used 16 vCPU-hours."]}}